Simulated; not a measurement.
{"formula": "La3Au3Sb4", "space_group": "I-43d", "property": "Mössbauer parameters", "of": {"nucleus": "121Sb"}, "method": {"name": "r²SCAN+rVV10", "program": "dft", "known_error": "In our tests its isomer shifts missed 16 measured ones by 0.5 mm/s on average, and its quadrupole couplings missed 83 measured ones of various elements, three of them Sb's, by 10% in the median."}, "notes": ["The parameters are for atoms at rest. Velocities are for the γ ray of 37.13 keV. The coupling is eQVzz, for the ground level's tabulated quadrupole moment Q of −543 mb (Stone, IAEA, INDC(NDS)-0833, 2021).", "The isomer shift is against InSb, from the density at the nucleus by a straight line that is fitted to the measured shifts of 16 sites. In our tests that line put InSb itself at +0.47 mm/s, and not at zero. How well it ranks similar crystals hasn't been tested.", "Spin–orbit coupling is left out, which can move the gradients at and beside Au and Sb. In our tests it moved some heavy elements' by next to nothing, and Bi's in Bi₂Se₃ by over half.", "The remaining notes are on the crystal's structure and ground state.", "Without spin–orbit coupling, a narrow gap in r²SCAN+rVV10 of a compound of Sb, Te, Hg or Tl can be too wide as well as too narrow.", "With spin–orbit coupling a gap in r²SCAN+rVV10 is usually too narrow, so it needn't be nearer the real one than the gap without."], "caution": "The crystal's structure or ground state is in some doubt; see the notes after the results.", "structure": {"cell": {"a": 10.158}, "sites": [["La", "12a", 0.375, 0, 0.25], ["Au", "12b", 0.875, 0, 0.25], ["Sb", "16c", 0.0846, 0.0846, 0.0846]], "relaxed_in": "r²SCAN+rVV10", "starting_structure": "a calculated one from the Materials Project"}, "values": {"sites": {"Sb": {"isomer_shift_mm_per_s": 0.36, "quadrupole_coupling_mm_per_s": 10.49, "Vzz_1e21_V_per_m2": -23.9, "asymmetry": 0, "Vzz_axis": "along ⟨111⟩"}}}, "ground_state": {"method": "r²SCAN+rVV10", "program": "dft", "energy_above_hull_meV_per_atom": 0, "magnetic_order": "none"}, "notes_on_the_results": {"notes": ["By Löwdin's projections, Sb's valence shell holds 1.65 s and 3.74 p electrons, of which the p orbital along the axis of Vzz holds 1.37 electrons, and the two across it 1.18 each on average. These counts move charge from anions to cations, so they compare only between sites with like neighbours, and to about 0.03 electron. In our tests an imbalance of under 0.2 electron followed the gradient poorly. In a few test crystals an s electron was worth about −19 mm/s of shift, and a p electron +1.", "The remaining notes are on the crystal's structure and ground state.", "The ground state's band edges weren't searched for again with spin–orbit coupling, so its gap with that may be too wide."]}, "run_times": {"this_property": ["r²SCAN+rVV10 single point with electric field gradients (20 atoms, 5×5×5 k-mesh): 42 s on 4 vCPUs (AMD EPYC).", "r²SCAN+rVV10 single point (20 atoms, 5×5×5 k-mesh): 66 s on 4 vCPUs (AMD EPYC).", "Together these used 7.2 vCPU-minutes."]}}